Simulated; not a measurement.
{"formula": "Sr2Ir2CuSi3", "space_group": "Amm2", "property": "orbital make-up of the electronic states", "method": {"name": "r²SCAN, with Löwdin's projections of the states", "program": "our DFT code", "known_error": "In our tests on 61 crystals, our DFT code and VASP agreed within 0.05 eV on a centre and 1 point on a share nine times in ten, but another choice of orbitals often changes a share by 10 to 60% of itself, and typically moves a centre by 0.1 eV, or by 0.3 for an early metal's d and 0.7 for a metal's p."}, "notes": ["Our DFT code projects the states on free atoms' orbitals, made orthogonal by Löwdin's method, and our own script averages over energy, so counts and shares are approximate.", "A shell's centre is the mean energy of the middle 80% of its filled states, over all its element's atoms, and its marks are the means around their 10% and 90% points. Its count includes its share of the bonds, so a formally empty shell has one too.", "Energies are from the Fermi level, and states are counted down to −12 eV, or −17 for Si 3p. A shell may have gaps between its marks, so its centre is a mean and needn't be a level. Weight in a distant band can pull a mark far out, and the centre too.", "Densities of states are of both spins, and are converged to about 5%, except beside narrow peaks and in dips. Those at the Fermi level are averaged over about 0.1 eV, so beside a steep edge they take in its tail.", "The rest of the states lies in shells that aren't named, such as most elements' outer s, or in no orbital, as between the atoms. Most metals' empty p shells aren't projected on, so their neighbours' counts and shares take in part of that weight.", "The empty d shell of Sr is projected on for the shares, and not for the counts.", "The d shell of Sr is wide enough to take in part of the neighbours' states, so its weight at the Fermi level can be too high.", "These states are calculated without spin–orbit coupling, which would split Ir 5d."], "values": {"filled_shells": {"Ir 5d": {"electrons_per_atom": 8.2, "centre_eV": -3.51, "lower_mark_eV": -6.0, "upper_mark_eV": -1.7}, "Cu 3d": {"electrons_per_atom": 9.8, "centre_eV": -3.29, "lower_mark_eV": -3.9, "upper_mark_eV": -2.6}, "Si 3p": {"electrons_per_atom": 3.3, "centre_eV": -3.26, "lower_mark_eV": -6.2, "upper_mark_eV": -0.5}}, "states_at_the_fermi_level_per_eV_per_atom": 0.42, "mean_states_per_eV_per_atom_in_ranges_from_the_fermi_level": {"−1.5 to 0 eV": 0.41, "−0.3 to 0 eV": 0.44, "0 to 0.3 eV": 0.36, "0 to 1.5 eV": 0.45}, "shares_at_the_fermi_level_percent": {"Si 3p": 36, "Sr 4d": 28, "Ir 5d": 17, "Cu 3d": 4, "the rest": 15}, "states_at_the_fermi_level_per_eV_per_atom_of_its_element": {"Sr 4d": 0.48, "Ir 5d": 0.28, "Cu 3d": 0.12, "Si 3p": 0.4}}, "structure": {"cell": {"a": 4.158, "b": 4.248, "c": 17.134}, "sites": [["Sr", "2a", 0, 0, 0], ["Sr", "2b", 0.5, 0, 0.2019], ["Ir", "2a", 0, 0, 0.3508], ["Ir", "2b", 0.5, 0, 0.8514], ["Cu", "2a", 0, 0, 0.6355], ["Si", "2a", 0, 0, 0.7802], ["Si", "2b", 0.5, 0, 0.4222], ["Si", "2b", 0.5, 0, 0.567]], "relaxed_in": "r²SCAN", "starting_structure": "a calculated one, made by putting other elements into a structure from the Materials Project or the Crystallography Open Database and relaxing it with the learned potential PET-OMat"}, "ground_state": {"method": "r²SCAN", "program": "our DFT code", "energy_above_hull_meV_per_atom": 38, "magnetic_order": "none"}, "notes_on_the_results": {"notes": ["Within 1.5 eV of the Fermi level the density of states, per eV and atom and averaged over about 0.1 eV, is highest (0.72) at +0.95 eV. Within 1.5 eV of the Fermi level it is lowest (0.26) at +0.40 eV."]}, "run_times": {"this_property": ["Our DFT code, r²SCAN single point with density of states, 2 runs (8 atoms, 9×9×9 k-mesh, 16×16×16 k-mesh for the density of states): 59 to 66 s each on 16 vCPUs (AMD EPYC).", "Of these, the runs added for the analysis of the shells (methods run: r²SCAN) used 18 vCPU-minutes.", "Of these, the runs added for the analysis of the Fermi level (methods run: r²SCAN) used 16 vCPU-minutes.", "A calculation may also rest on runs that weren't added for it."]}}